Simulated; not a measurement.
{"formula": "NaAgAlF6", "space_group": "P4_2nm", "property": "effective masses", "method": {"name": "r²SCAN without spin–orbit coupling or phonons, as the bare bands' conductivity masses, averaged over each edge's carriers at 300 K", "program": "The DFT code and BoltzTraP2 26.3.1"}, "notes": ["A carrier's mass is the harmonic mean over directions.", "The distance to the next band is the least at one k-point, among the states within 0.1 eV of the edge.", "The masses are averaged over magnetic domains.", "Spin–orbit coupling splits a degenerate valence top, and can make the holes' density-of-states mass lighter.", "The moments are held in their order, which a real crystal may have lost at 300 K. Another order, even of nearly the same energy, can halve or double a heavy mass.", "Values are capped at 50 mₑ. A heavier mass is only rough, and the interpolation's noise can make it far too light.", "The remaining notes are on the crystal's structure and ground state.", "r²SCAN can choose the wrong magnetic order, or give one to a crystal that really has none."], "caution": "Some of these results are doubtful; see the notes after them.", "values": {"electron_mass_mₑ": "over 50", "electron_masses_by_direction_mₑ": {"in the ab plane": "over 50", "along c": "over 50"}, "electron_density_of_states_mass_mₑ": 25, "effective_density_of_conduction_states_at_300_K_per_cm3": 3.1e+21, "distance_to_the_next_conduction_band_of_its_spin_eV": 0.0, "hole_mass_mₑ": "over 50", "hole_masses_by_direction_mₑ": {"in the ab plane": "over 50", "along c": "over 50"}, "hole_density_of_states_mass_mₑ": 35, "effective_density_of_valence_states_at_300_K_per_cm3": 5.2e+21, "distance_to_the_next_valence_band_of_its_spin_eV": 0.0}, "structure": {"cell": {"a": 4.776, "c": 9.778}, "sites": [["Na", "2a", 0, 0, 0], ["Ag", "2a", 0, 0, 0.3246], ["Al", "2a", 0, 0, 0.6609], ["F", "4c", 0.1825, 0.1825, 0.5282], ["F", "4c", 0.1878, 0.1878, 0.8049], ["F", "4c", 0.2367, 0.2367, 0.1651]], "relaxed_in": "r²SCAN", "starting_structure": "a calculated one from the Alexandria database"}, "ground_state": {"method": "r²SCAN", "program": "dft", "energy_above_hull_meV_per_atom": 52, "magnetic_order": "antiferromagnetic"}, "notes_on_the_results": {"notes": ["Electrons: 66 mₑ in the ab plane and 210 along c, with a harmonic mean of 86. Their density-of-states mass, with all bands and valleys, is 24.6 mₑ. At the edge's own wavevector, the next band of its spin lies 0.02 eV higher. Among the states within 0.1 eV of the edge, that vertical distance falls to zero.", "Holes: 290 mₑ in the ab plane and 190 along c, with a harmonic mean of 250. Their density-of-states mass, with all bands and valleys, is 35.1 mₑ. Two bands of one spin meet at the edge, to within 5 meV.", "The gap of these bands, 0.67 eV, is well under HSE06's, 2.50, so their edges may be other states than the real ones, or have other shapes.", "The magnetic cell is twice as large as the crystal's primitive cell. That folds the bands, so the next band can be the same one, brought from another wavevector.", "The remaining notes are on the crystal's structure and ground state.", "Without a U, the gap in r²SCAN of a compound with moments on an open d shell can be several times too narrow."], "on_the_method": {"known_error": "We have no test on magnets or on bands as narrow as its electrons' and holes', whose masses depend strongly on the functional, and whose real carriers often hop as small polarons."}}, "run_times": {"this_property": ["r²SCAN single point with band energies, 7 runs (36 atoms, 96 k-points, spin-polarised): from 40 s (bands at 1 k-point) to 4.3 min (bands at 160 k-points) on 16 vCPUs (Intel Xeon), summing to 18 min.", "BoltzTraP2, band interpolation and Boltzmann transport (36 atoms, 12 bands, 38 irreducible k-points): 4 s on 4 vCPUs (Intel Xeon).", "Together these used 4.9 vCPU-hours."]}}